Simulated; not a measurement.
{"material": "amorphous SrTiO₃ on monolayer WS₂", "family": "amorphous insulators on monolayer channels", "design": {"channel": "WS2", "host": "Ti", "guest": "Sr", "share": 0.5, "nitrogen": 0}, "what": "one periodic stack of amorphous SrTiO₃ and monolayer WS₂, with two interfaces", "formula": "Sr23Ti23W12H8O73S24", "method": "A stack is periodic, with one perfect trigonal prismatic sheet of 12 formula units between the two faces of a film of the insulator. The film was melted and quenched alone by the learned potential PET-MAD, with every mass set to 25 u, and four hydrogens on each face, which extra anions balance (two H₂O in an oxide). Restraints kept it within 21 Å, the anions apart, and each hydrogen on an anion near its face. That potential, with D3's dispersion, laid the sheet on the film and set the stack's height. Then r²SCAN+rVV10 relaxed its atoms for up to about eight steps at Γ, and r²SCAN at one other k-point lined up the sheet and the film's middle by the potentials at their atoms. The insulator's edges are medians over 6 cells of the glass alone, which PET-MAD quenched and r²SCAN relaxed. They are from PBE0 with 1/ε∞ of exact exchange, in one snapshot of PET-MAD's zero-point and 300 K vibrations. The sheet is cut from the 2H crystal, as r²SCAN+rVV10 relaxes that. Its edges are the free sheet's in HSE06, each moved as spin–orbit coupling moves r²SCAN's. The code is our DFT code, but for the crystal, the spin–orbit shifts and the glass's ε∞, which are VASP's.", "check_against_measurements": {"summary": "This method failed its check, against 20 barriers for holes by photoemission on MoS₂ and WS₂ of one or more layers. A change of insulator was 1.31 eV off (root mean square), where 0.5 was allowed and predicting no change gives 1.28. The values were 1.0 eV off, and the worst, one each of TiO₂ and ZnO, 2.5 eV. Three changes of channel on silica were 0.95 eV off, against 0.57. Six conduction edges by internal photoemission were from 0.4 eV too low to 1.4 eV too high. These figures are from before hydrogen was tethered to the anions in the melt. The channel's gap, which the barrier for electrons subtracts, is unchecked, as are the density, the permittivity and the bonds.", "properties": {}}, "caveats": ["The barriers rest on the dipoles of the film's faces, which the potential and the assumed amount of hydrogen set, and the standard errors leave that out. The potential feels no long-range field, and nothing keeps a film unpolarised. So a stack's barriers are for the film's middle, between faces whose own can differ by 2 eV. An insulator that is grown on a sheet may meet it quite differently, and its screening of the sheet's gap isn't included.", "A stack has a gap if r²SCAN gives it over 0.3 eV at its one k-point. The others are averaged in, and the mean is unsound if they are the majority.", "By our own rule, a cell is partly crystallised if its cations' strongest Bragg peak is over half a perfect crystal's. Glassy ones have 0.15 to 0.4 of it, and some lie between.", "The hybrid's gaps of these glasses can miss those of real films by about 2 eV either way. Silica's is 9.9 eV against a measured 8.9 (Afanas'ev and Stesmans, 2000).", "The quick quench leaves defects in some films, such as molecules of water, or silicon with under four anions."], "this_stack": {"electron_barrier_ev": 2.468, "hole_barrier_ev": 1.19, "r2scan_gap_at_one_k_point_ev": 1.814}, "mean_of_all_stacks": {"electron_barrier_ev": 2.744, "hole_barrier_ev": 0.913, "percent_with_a_gap": 100.0}, "partly_crystallised": false, "strongest_bragg_peak_of_the_cations": 0.265, "closest_pair_across_without_hydrogen": {"atoms": "S–O", "angstrom": 2.9}, "hydrogens_on_no_anion": 0, "oxygens_with_two_or_more_hydrogens": 1, "quench_ps": 14.7, "structure_from_learned_potential": {"lattice_angstrom": [[10.97, 0.0, 0.0], [-5.485, 9.5, 0.0], [0.0, 0.0, 28.345]], "sites_fractional": [["W", 0.1624, 0.6716, 0.0669], ["S", 0.8293, 0.3379, 0.0115], ["S", 0.8291, 0.338, 0.1216], ["W", 0.3287, 0.0047, 0.067], ["S", 0.9955, 0.6726, 0.0126], ["S", 0.9952, 0.671, 0.1218], ["W", 0.1605, 0.1698, 0.0671], ["S", 0.829, 0.8383, 0.0118], ["S", 0.827, 0.837, 0.122], ["W", 0.3284, 0.5058, 0.0661], ["S", 0.9953, 0.1706, 0.0119], ["S", 0.9949, 0.1714, 0.1221], ["W", 0.4951, 0.8389, 0.066], ["S", 0.1613, 0.5044, 0.0114], ["S", 0.162, 0.5044, 0.1215], ["W", 0.4974, 0.3379, 0.0668], ["S", 0.1619, 0.0047, 0.012], ["S", 0.1621, 0.005, 0.1222], ["W", 0.6617, 0.6713, 0.0663], ["S", 0.3294, 0.3371, 0.0125], ["S", 0.3295, 0.3388, 0.1208], ["W", 0.8282, 0.0043, 0.067], ["S", 0.4952, 0.6712, 0.0109], ["S", 0.4938, 0.6727, 0.1202], ["W", 0.6621, 0.171, 0.0667], ["S", 0.3274, 0.8379, 0.0114], ["S", 0.3289, 0.8379, 0.1219], ["W", 0.8285, 0.504, 0.0666], ["S", 0.4953, 0.1711, 0.0117], ["S", 0.4961, 0.1718, 0.1221], ["W", 0.9952, 0.8388, 0.0672], ["S", 0.6621, 0.5045, 0.0115], ["S", 0.6628, 0.5053, 0.1215], ["W", 0.9952, 0.3372, 0.0666], ["S", 0.6631, 0.0054, 0.0114], ["S", 0.6611, 0.0041, 0.1218], ["Sr", 0.6603, 0.1909, 0.5899], ["Sr", 0.5876, 0.1115, 0.2985], ["Ti", 0.0268, 0.3561, 0.2764], ["O", 0.4807, 0.5863, 0.5597], ["O", 0.7734, 0.0727, 0.5427], ["O", 0.0968, 0.3987, 0.337], ["O", 0.8826, 0.423, 0.5672], ["O", 0.4993, 0.2984, 0.6912], ["O", 0.0025, 0.2492, 0.8265], ["Ti", 0.3595, 0.9788, 0.4873], ["O", 0.8197, 0.8388, 0.7667], ["O", 0.9799, 0.6827, 0.7726], ["O", 0.0041, 0.5563, 0.654], ["O", 0.3828, 0.7418, 0.6756], ["O", 0.5659, 0.614, 0.2107], ["Sr", 0.5364, 0.8621, 0.3985], ["Sr", 0.3422, 0.4232, 0.2275], ["O", 0.2723, 0.5215, 0.8356], ["O", 0.0578, 0.869, 0.6533], ["O", 0.1602, 0.9107, 0.3413], ["O", 0.4707, 0.1406, 0.4587], ["O", 0.324, 0.3886, 0.6347], ["O", 0.94, 0.6907, 0.573], ["O", 0.8464, 0.1979, 0.2811], ["O", 0.9823, 0.486, 0.8313], ["Ti", 0.3079, 0.4556, 0.5761], ["Sr", 0.0198, 0.2429, 0.4089], ["Sr", 0.7598, 0.4479, 0.6933], ["O", 0.2124, 0.7759, 0.5883], ["O", 0.7417, 0.0851, 0.4378], ["O", 0.4164, 0.2623, 0.2709], ["O", 0.3785, 0.8265, 0.4719], ["O", 0.1719, 0.3147, 0.918], ["Sr", 0.6386, 0.7108, 0.2861], ["Sr", 0.3493, 0.2848, 0.4651], ["O", 0.8595, 0.6743, 0.8501], ["Ti", 0.4061, 0.2748, 0.6385], ["O", 0.7095, 0.3308, 0.3518], ["Ti", 0.966, 0.361, 0.7871], ["Ti", 0.2973, 0.5989, 0.7772], ["Ti", 0.7662, 0.1575, 0.7212], ["Sr", 0.6734, 0.536, 0.5542], ["O", 0.1492, 0.1629, 0.6981], ["Ti", 0.6734, 0.6578, 0.4447], ["Ti", 0.2864, 0.5074, 0.3554], ["O", 0.3555, 0.9619, 0.2548], ["Ti", 0.2923, 0.0106, 0.3858], ["O", 0.1186, 0.4884, 0.7485], ["O", 0.2387, 0.332, 0.5302], ["Ti", 0.0312, 0.5794, 0.5926], ["O", 0.6295, 0.6721, 0.3857], ["O", 0.8568, 0.7167, 0.445], ["Sr", 0.5179, 0.3951, 0.348], ["Ti", 0.8469, 0.0346, 0.3041], ["O", 0.2482, 0.2432, 0.824], ["O", 0.4422, 0.0025, 0.3655], ["O", 0.9737, 0.4021, 0.4555], ["O", 0.1046, 0.2563, 0.2545], ["O", 0.8335, 0.8564, 0.5687], ["Sr", 0.0972, 0.3691, 0.6706], ["Ti", 0.8151, 0.6848, 0.7865], ["Sr", 0.0074, 0.8797, 0.5035], ["O", 0.6309, 0.9288, 0.6188], ["O", 0.7791, 0.2349, 0.6657], ["Sr", 0.1649, 0.097, 0.2956], ["O", 0.9866, 0.6151, 0.3616], ["Ti", 0.5057, 0.9156, 0.6662], ["O", 0.596, 0.4764, 0.4668], ["Sr", 0.1958, 0.7341, 0.2997], ["O", 0.2369, 0.0024, 0.531], ["Sr", 0.7247, 0.3044, 0.4365], ["O", 0.199, 0.912, 0.4423], ["O", 0.7828, 0.2977, 0.7633], ["Ti", 0.3097, 0.9337, 0.8004], ["O", 0.1775, 0.8414, 0.8467], ["Sr", 0.0411, 0.0618, 0.775], ["O", 0.9616, 0.0609, 0.3532], ["O", 0.6619, 0.9332, 0.3198], ["Ti", 0.8493, 0.4931, 0.3232], ["O", 0.0553, 0.6208, 0.9093], ["O", 0.3273, 0.7851, 0.7759], ["Ti", 0.0812, 0.0587, 0.6494], ["Sr", 0.13, 0.6424, 0.4305], ["O", 0.7545, 0.5839, 0.3121], ["Ti", 0.8193, 0.9926, 0.6004], ["O", 0.4028, 0.5094, 0.31], ["Ti", 0.299, 0.9625, 0.5879], ["O", 0.9453, 0.4801, 0.2721], ["O", 0.3059, 0.678, 0.3666], ["O", 0.9402, 0.1996, 0.7357], ["O", 0.9683, 0.0716, 0.4764], ["Sr", 0.4452, 0.3271, 0.7703], ["Sr", 0.1643, 0.7628, 0.7033], ["Sr", 0.4777, 0.7956, 0.5441], ["O", 0.3099, 0.1819, 0.3794], ["O", 0.2237, 0.9742, 0.758], ["Sr", 0.6258, 0.7225, 0.7065], ["O", 0.4549, 0.0029, 0.5498], ["O", 0.5332, 0.3196, 0.5928], ["O", 0.739, 0.6273, 0.6463], ["O", 0.47, 0.1163, 0.8104], ["Ti", 0.0175, 0.6691, 0.8387], ["O", 0.2488, 0.1016, 0.6174], ["O", 0.8647, 0.9244, 0.6552], ["O", 0.8814, 0.9128, 0.2741], ["O", 0.1939, 0.5358, 0.2431], ["Ti", 0.7842, 0.0034, 0.4832], ["Sr", 0.0038, 0.3083, 0.5287], ["Sr", 0.913, 0.7992, 0.3622], ["O", 0.6733, 0.5436, 0.756], ["O", 0.4131, 0.557, 0.7503], ["O", 0.2888, 0.4225, 0.4086], ["Ti", 0.1808, 0.3348, 0.854], ["O", 0.6222, 0.9707, 0.7193], ["O", 0.4235, 0.0128, 0.6439], ["O", 0.9994, 0.1501, 0.6102], ["Ti", 0.8885, 0.772, 0.6216], ["O", 0.1663, 0.5048, 0.5835], ["O", 0.6617, 0.8082, 0.4772], ["H", 0.6409, 0.6606, 0.1884], ["H", 0.1532, 0.5557, 0.2161], ["H", 0.3561, 0.9516, 0.2211], ["H", 0.4156, 0.1891, 0.2516], ["H", 0.0137, 0.5212, 0.9149], ["H", 0.5599, 0.1341, 0.8218], ["H", 0.2211, 0.2822, 0.9378], ["H", 0.0445, 0.6623, 0.9383]]}, "structure_after_r2scan": {"lattice_angstrom": [[10.97, 0.0, 0.0], [-5.485, 9.5, 0.0], [0.0, 0.0, 28.345]], "sites_fractional": [["W", 0.1247, 0.6417, 0.0704], ["S", 0.7913, 0.3081, 0.015], ["S", 0.7914, 0.3082, 0.1259], ["W", 0.2911, 0.9751, 0.0706], ["S", 0.9574, 0.6421, 0.0157], ["S", 0.9577, 0.6416, 0.1258], ["W", 0.1233, 0.1407, 0.0706], ["S", 0.7912, 0.8087, 0.015], ["S", 0.7909, 0.8084, 0.1255], ["W", 0.2911, 0.4759, 0.0698], ["S", 0.9577, 0.1414, 0.0149], ["S", 0.9573, 0.1414, 0.1261], ["W", 0.4574, 0.8082, 0.07], ["S", 0.1239, 0.475, 0.0147], ["S", 0.1245, 0.4748, 0.1256], ["W", 0.4592, 0.3082, 0.0705], ["S", 0.1246, 0.9752, 0.0151], ["S", 0.1244, 0.9749, 0.1261], ["W", 0.6239, 0.6413, 0.0702], ["S", 0.292, 0.3077, 0.0157], ["S", 0.2913, 0.3084, 0.1251], ["W", 0.7912, 0.9754, 0.0704], ["S", 0.4578, 0.6419, 0.0144], ["S", 0.4572, 0.6421, 0.1251], ["W", 0.6247, 0.1415, 0.0704], ["S", 0.2907, 0.8086, 0.0149], ["S", 0.2914, 0.8082, 0.1258], ["W", 0.7907, 0.4743, 0.0704], ["S", 0.458, 0.1414, 0.0151], ["S", 0.4583, 0.1415, 0.126], ["W", 0.958, 0.8091, 0.0706], ["S", 0.6246, 0.4746, 0.0148], ["S", 0.625, 0.4751, 0.1256], ["W", 0.9579, 0.3079, 0.0704], ["S", 0.6248, 0.9754, 0.0149], ["S", 0.624, 0.9745, 0.1258], ["Sr", 0.6702, 0.2001, 0.5873], ["Sr", 0.6085, 0.1309, 0.2984], ["Ti", 0.0468, 0.3709, 0.2734], ["O", 0.492, 0.601, 0.5588], ["O", 0.784, 0.0807, 0.5402], ["O", 0.1172, 0.4083, 0.3342], ["O", 0.8867, 0.4271, 0.5658], ["O", 0.5064, 0.305, 0.6894], ["O", 0.0023, 0.2481, 0.8257], ["Ti", 0.371, 0.9909, 0.4885], ["O", 0.8224, 0.8398, 0.7647], ["O", 0.9815, 0.6837, 0.7704], ["O", 0.0074, 0.5584, 0.6541], ["O", 0.4013, 0.7411, 0.6726], ["O", 0.5904, 0.6285, 0.2118], ["Sr", 0.5511, 0.8785, 0.3982], ["Sr", 0.3677, 0.4362, 0.2289], ["O", 0.2713, 0.519, 0.8361], ["O", 0.0654, 0.8782, 0.6518], ["O", 0.1834, 0.9337, 0.3386], ["O", 0.4868, 0.1589, 0.4642], ["O", 0.3357, 0.4015, 0.6339], ["O", 0.9436, 0.6959, 0.5723], ["O", 0.8674, 0.2116, 0.2813], ["O", 0.9854, 0.4881, 0.8303], ["Ti", 0.3187, 0.4719, 0.576], ["Sr", 0.0294, 0.2624, 0.4072], ["Sr", 0.7664, 0.4539, 0.6925], ["O", 0.2112, 0.7756, 0.591], ["O", 0.7595, 0.1042, 0.4364], ["O", 0.434, 0.2657, 0.2713], ["O", 0.3951, 0.8425, 0.4712], ["O", 0.1692, 0.3026, 0.9173], ["Sr", 0.6495, 0.7243, 0.2888], ["Sr", 0.361, 0.3014, 0.4648], ["O", 0.8646, 0.6797, 0.8486], ["Ti", 0.4152, 0.2857, 0.6365], ["O", 0.7364, 0.3505, 0.3514], ["Ti", 0.9677, 0.361, 0.786], ["Ti", 0.2968, 0.5967, 0.7774], ["Ti", 0.7705, 0.1615, 0.7197], ["Sr", 0.6809, 0.5446, 0.5527], ["O", 0.1574, 0.1722, 0.6967], ["Ti", 0.6917, 0.6725, 0.4412], ["Ti", 0.3033, 0.5212, 0.3549], ["O", 0.3889, 0.9764, 0.2527], ["Ti", 0.31, 0.0285, 0.3849], ["O", 0.1208, 0.4892, 0.748], ["O", 0.2515, 0.3464, 0.5307], ["Ti", 0.0346, 0.5832, 0.5924], ["O", 0.6465, 0.6858, 0.3822], ["O", 0.8742, 0.7289, 0.4409], ["Sr", 0.5417, 0.4076, 0.3476], ["Ti", 0.8591, 0.0463, 0.3054], ["O", 0.2468, 0.2422, 0.8218], ["O", 0.4659, 0.0284, 0.367], ["O", 0.9876, 0.4212, 0.4549], ["O", 0.1246, 0.2744, 0.2489], ["O", 0.84, 0.8634, 0.5673], ["Sr", 0.1048, 0.3758, 0.6697], ["Ti", 0.8175, 0.6865, 0.7852], ["Sr", 0.0157, 0.8892, 0.5014], ["O", 0.6432, 0.9452, 0.6164], ["O", 0.7815, 0.2397, 0.6644], ["Sr", 0.1822, 0.1282, 0.3], ["O", 0.0115, 0.6344, 0.3571], ["Ti", 0.5155, 0.9185, 0.6648], ["O", 0.6104, 0.4917, 0.4639], ["Sr", 0.2196, 0.7545, 0.2971], ["O", 0.2397, 0.9995, 0.5318], ["Sr", 0.7386, 0.3225, 0.4374], ["O", 0.2161, 0.9293, 0.441], ["O", 0.7848, 0.2989, 0.7625], ["Ti", 0.3127, 0.9334, 0.7979], ["O", 0.1829, 0.8417, 0.8445], ["Sr", 0.0428, 0.0626, 0.7717], ["O", 0.9739, 0.0728, 0.3547], ["O", 0.6739, 0.9475, 0.3203], ["Ti", 0.8719, 0.5091, 0.32], ["O", 0.0477, 0.622, 0.9094], ["O", 0.3294, 0.7841, 0.7732], ["Ti", 0.0916, 0.0679, 0.6475], ["Sr", 0.1472, 0.6589, 0.4287], ["O", 0.7742, 0.5969, 0.3091], ["Ti", 0.8309, 0.003, 0.5994], ["O", 0.4192, 0.5132, 0.3109], ["Ti", 0.3021, 0.962, 0.589], ["O", 0.9658, 0.493, 0.2682], ["O", 0.3249, 0.694, 0.3638], ["O", 0.9455, 0.2052, 0.7343], ["O", 0.988, 0.0911, 0.4748], ["Sr", 0.4448, 0.3259, 0.7678], ["Sr", 0.1809, 0.7734, 0.6974], ["Sr", 0.5128, 0.8178, 0.5399], ["O", 0.3284, 0.2011, 0.38], ["O", 0.2247, 0.9725, 0.7558], ["Sr", 0.6231, 0.7177, 0.7053], ["O", 0.4595, 0.0043, 0.5522], ["O", 0.5433, 0.3283, 0.5912], ["O", 0.7455, 0.6351, 0.6459], ["O", 0.4715, 0.1175, 0.808], ["Ti", 0.0207, 0.6716, 0.8356], ["O", 0.2605, 0.1112, 0.6163], ["O", 0.8732, 0.9346, 0.6539], ["O", 0.893, 0.9244, 0.2755], ["O", 0.2261, 0.5584, 0.2439], ["Ti", 0.8035, 0.0201, 0.4804], ["Sr", 0.0161, 0.3199, 0.5275], ["Sr", 0.9343, 0.8145, 0.3587], ["O", 0.6737, 0.5438, 0.7556], ["O", 0.4106, 0.5534, 0.7499], ["O", 0.2965, 0.4403, 0.4098], ["Ti", 0.1795, 0.3318, 0.853], ["O", 0.6281, 0.9747, 0.7187], ["O", 0.4138, 0.0006, 0.6479], ["O", 0.0115, 0.1597, 0.6085], ["Ti", 0.8945, 0.7799, 0.6204], ["O", 0.1691, 0.5091, 0.5843], ["O", 0.6823, 0.8238, 0.4735], ["H", 0.6809, 0.6625, 0.1976], ["H", 0.1877, 0.5794, 0.2165], ["H", 0.3936, 0.9627, 0.2193], ["H", 0.4214, 0.1823, 0.2549], ["H", 0.0098, 0.5214, 0.9099], ["H", 0.5647, 0.1388, 0.8169], ["H", 0.1949, 0.24, 0.9321], ["H", 0.0062, 0.6449, 0.9356]]}, "definitions": "The barrier for holes is the channel's valence edge less the insulator's, and that for electrons is the insulator's conduction edge less the channel's. By our own rule, the glass's valence edge passes over one filled level for every 20 anions, which in oxides usually puts it 0.2 to 0.7 eV under the highest, and with nitrogen can put it further. Its conduction edge passes over up to as many empty levels that are spread over fewer than ten atoms.", "run_times": ["r²SCAN and HSE06 on the channel in our DFT code, 2 runs (3 to 12 atoms): 22 to 28 s each on 16 vCPUs (AMD EPYC, Intel Xeon).", "melt, quench and vibrations of the glass with PET-MAD, 6 runs (105 atoms): 3,037 to 3,179 s each on 4 vCPUs (AMD EPYC).", "r²SCAN relaxation of the glass in our DFT code, 6 runs (105 atoms): 158 to 1,038 s each on 16 vCPUs (AMD EPYC, Intel Xeon).", "levels of the glass in our DFT code, once with HSE06 and twice with dielectric-dependent PBE0, 6 runs (105 atoms): 430 to 1,844 s each on 16 vCPUs (AMD EPYC, Intel Xeon).", "melt and quench of the film with PET-MAD, 16 runs (127 atoms): 1,414 to 2,764 s each on 4 vCPUs (AMD EPYC, Intel Xeon).", "relaxation of the sheet on the film with PET-MAD and D3, 16 runs (163 atoms): 468 to 763 s each on 4 vCPUs (AMD EPYC).", "r²SCAN+rVV10 relaxation of the stack in our DFT code, 16 runs (163 atoms): 71 to 188 s each on 16 vCPUs (AMD EPYC, Intel Xeon)."]}